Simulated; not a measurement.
{"formula": "TlLaBr", "space_group": "P-3m1", "property": "relaxed structure and formation energy", "method": {"name": "r²SCAN+rVV10", "program": "our DFT code", "known_error": "On layered crystals in our tests, it missed measured formation enthalpies by 0.08 eV per atom and volumes by 1.9% on average. Its competing phases and elements may have used any of our builds. Put on one zero, their energies agreed within 0.13 meV per atom in nine of ten, but about one magnetic run in fifty ended in another state."}, "notes": ["A learned potential took the relaxation's first steps, and DFT finished it. No distortion of lower symmetry was looked for, except any that an order of spins or orbitals brings, so the crystal may be unstable against one.", "The values with spin–orbit coupling rest on a further run, with no atom moved. All the others leave it out. In our tests on six compounds, our DFT code and VASP differed by 0.01 eV per atom on average in the coupling's effect on the formation energy.", "The hull is built from a list of measured and predicted phases of these elements, in the same method. Most of those were relaxed by a learned potential and then loosely by DFT, which in a few left the potential's cell as it was.", "Without spin–orbit coupling, which lowers free atoms of Tl, Pb, Bi and Po, the cohesive energy is too high.", "Our list of phases has no other structure of this formula, so none was compared.", "Without spin–orbit coupling, the gap in r²SCAN+rVV10 of a halide of Tl or Pb is typically about 10% too narrow.", "With spin–orbit coupling a gap in r²SCAN+rVV10 is usually too narrow, so it needn't be nearer the real one than the gap without."], "caution": "Some of these results are doubtful; see the notes after them.", "values": {"formation_energy_eV_per_atom": -1.29, "energy_above_hull_meV_per_atom": 64, "cohesive_energy_eV_per_atom": 3.98, "band_gap_eV": 0.51, "gap_is_direct": false, "least_direct_gap_eV": 1.07, "density_g_per_cm3": 7.09, "volume_Å3_per_atom": 33.06, "magnetic_order": "none", "formation_energy_with_spin_orbit_eV_per_atom": -1.326, "band_gap_with_spin_orbit_eV": 0.39, "least_direct_gap_with_spin_orbit_eV": 0.77, "dimensions_of_bonding": 2, "is_polar": false, "nearest_neighbours_Å": {"Tl–Tl": 2.91, "La–Br": 3.14}, "neighbours": {"Tl": "3 Tl at 2.91 Å and 3 La at 3.17 Å", "La": "3 Br at 3.14 Å and 3 Tl at 3.17 Å", "Br": "3 La at 3.14 Å [BrLa₃ trigonal pyramid]"}, "lowest_mixture_of_other_formulas": [{"formula": "La3Tl4Br", "space_group": "I4/mcm", "share_of_atoms": 0.667, "formation_energy_eV_per_atom": -0.88, "structure_is_by_analogy": true}, {"formula": "LaBr3", "space_group": "P6_3/m", "share_of_atoms": 0.333, "formation_energy_eV_per_atom": -2.301, "structure_is_from": "the Materials Project"}], "energy_above_that_mixture_meV_per_atom": 64}, "structure": {"cell": {"a": 4.656, "c": 10.565}, "sites": [["Tl", "2d", "1/3", "2/3", 0.0533], ["La", "2c", 0, 0, 0.2128], ["Br", "2d", "1/3", "2/3", 0.6337]], "relaxed_in": "r²SCAN+rVV10", "before_relaxation": {"source": "a calculated one from the Alexandria database", "space_group": "C2/m", "cell": {"a": 8.165, "b": 4.719, "c": 11.22, "beta": 92.35}, "sites": [["Tl", "4i", 0.1637, 0, 0.448], ["La", "4i", 0.4886, 0, 0.2981], ["Br", "4i", 0.1857, 0, 0.8452]]}}, "notes_on_the_results": {"notes": ["With a gap as narrow as this crystal's, r²SCAN+rVV10 can put the wrong valley lowest, as it does in Ge.", "The crystal's relaxation began in space group C2/m with 6 atoms in the primitive cell, and ended within 0.03 Å of the higher symmetry of space group P-3m1.", "Through its 3 Br, La shares corners with 6 La (La–Br–La 96°). That count leaves out Tl.", "The strongest bonds, judged by their lengths, form layers, and the shortest contact between those is Br–Br at 3.90 Å.", "The formation energy is relative to hcp Tl, double hcp La and solid Br₂.", "No moments survive from a start with parallel spins.", "The band gap is indirect, from A to M. The least direct gap lies at A."]}, "run_times": {"relaxation_and_ground_state": ["The learned potential PET-MAD, first guess at the structure, which DFT may not use (6 atoms): 11 s on 4 vCPUs (Intel Xeon).", "Our DFT code, r²SCAN+rVV10 single point, 3 runs (6 atoms): from 7 s (81 k-points) to 20 s (240 k-points) on 4 vCPUs (Intel Xeon), summing to 42 s.", "Our DFT code, r²SCAN+rVV10 relaxation, 3 runs (6 atoms): from 5 s (96 k-points, 6 steps) to 13 s (192 k-points, 4 steps) on 16 vCPUs, summing to 26 s.", "Our DFT code, r²SCAN+rVV10 single point with band energies (6 atoms, 120 k-points, bands at 165 k-points): 12 s on 16 vCPUs (Intel Xeon).", "Our DFT code, r²SCAN+rVV10 single point with band energies (6 atoms, 120 k-points, bands at 17 k-points): 11 s on 4 vCPUs (Intel Xeon).", "Our DFT code, r²SCAN+rVV10+SOC single point with band energies, 2 runs (6 atoms, 81 k-points): 12 s (with a search for the band edges over many further k-points) and 13 s (bands at 10 k-points) on 16 vCPUs (Intel Xeon).", "Together these used 21 vCPU-minutes."]}}